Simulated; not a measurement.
{"formula": "Y(SeO4)F", "space_group": "C2/m", "property": "electric field gradients and quadrupole couplings", "method": {"name": "r²SCAN", "program": "dft", "known_error": "In our tests on 74 crystals, 83 quadrupole couplings of various elements lay typically 10% from the measured ones, and within 25% four times in five, though small ones can be far off."}, "notes": ["The gradients are for atoms at rest. Vzz is the tensor's principal value of largest size. A coupling is the size of eQVzz/h, for the isotope's tabulated quadrupole moment Q (Stone, IAEA, INDC(NDS)-0833, 2021). A site's number counts its element's sites in the structure's order.", "The remaining notes are on the crystal's structure and ground state.", "The gap in r²SCAN is typically 20 to 30% too narrow, by our tests."], "values": {"sites": {"Y": {"Vzz_1e21_V_per_m2": -5.04, "asymmetry": 0.16}, "Se": {"Vzz_1e21_V_per_m2": -4.11, "asymmetry": 0.75}, "O1": {"Vzz_1e21_V_per_m2": 18.1, "asymmetry": 0.12, "Vzz_axis": "towards a neighbouring Se", "isotope": "17O", "quadrupole_coupling_size_MHz": 11.2, "highest_NQR_line_MHz": 3.36}, "O2": {"Vzz_1e21_V_per_m2": 17.8, "asymmetry": 0.11, "Vzz_axis": "towards a neighbouring Se", "isotope": "17O", "quadrupole_coupling_size_MHz": 11.0, "highest_NQR_line_MHz": 3.3}, "O3": {"Vzz_1e21_V_per_m2": 16.8, "asymmetry": 0.19, "Vzz_axis": "towards a neighbouring Se", "isotope": "17O", "quadrupole_coupling_size_MHz": 10.4, "highest_NQR_line_MHz": 3.09}, "F": {"Vzz_1e21_V_per_m2": 3.23, "asymmetry": 0.33}}}, "structure": {"cell": {"a": 9.065, "b": 7.114, "c": 6.657, "beta": 106.1}, "sites": [["Y", "4i", 0.2053, 0, 0.1199], ["Se", "4i", 0.35, 0, 0.7188], ["O", "4i", 0.2392, 0, 0.4824], ["O", "4i", 0.469, 0, 0.2686], ["O", "8j", 0.1922, 0.3228, 0.1438], ["F", "4i", 0.0226, 0, 0.8258]], "relaxed_in": "r²SCAN", "starting_structure": "a calculated one from the Alexandria database"}, "ground_state": {"method": "r²SCAN", "program": "dft", "energy_above_hull_meV_per_atom": 0, "magnetic_order": "none"}, "notes_on_the_results": {"notes": ["By Löwdin's projections, O1's p orbital along the axis of Vzz holds 1.36 electrons, and the two across it 1.80 each on average; O2's p orbital along the axis of Vzz holds 1.37 electrons, and the two across it 1.80 each on average; O3's p orbital along the axis of Vzz holds 1.39 electrons, and the two across it 1.80 each on average. These counts move charge from anions to cations, so they compare only between sites with like neighbours, and to about 0.03 electron. In our tests such counts followed large changes of a gradient, but not always those of about 10%."]}, "run_times": {"this_property": ["r²SCAN single point with electric field gradients (14 atoms, 192 k-points): 16 s on 4 vCPUs (AMD EPYC).", "r²SCAN single point (14 atoms, 192 k-points): 21 s on 4 vCPUs (AMD EPYC).", "Together these used 2.5 vCPU-minutes."]}}